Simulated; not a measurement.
{"fragment": "NO", "formula": "NO", "covered_by": "CO*, 10 in the cell, or 9.9 a nm²", "face": "Rh(111)", "about": "Part of a network of reactions for the thermal atomic layer deposition of Rh on itself. The slab was cut from the crystal at rev-vdW-DF2's lattice (a = 3.811 Å), and is 6.6 Å thick, with its lowest 50% of atoms held. In rev-vdW-DF2's tests of this slab with Cl, CO and an adatom, a finer k-mesh than the energies' moved an energy of adsorption by up to 0.01 eV (0.6%), a wider cell (where the site was the same) by 0.04 eV (2.1%), and more held layers by 0.06 eV (3.0%), where the percentages are of those energies' mean size. The clean slab has no moment in rev-vdW-DF2, but r²SCAN+rVV10 has a magnetic state that is 3 meV an atom lower, which isn't used.", "method": "Plane-wave PAW DFT in our DFT code. rev-vdW-DF2 made the structures and vibrations, from starts that learned potentials proposed, and r²SCAN+rVV10, optB88-vdW and RPBE are single points on those structures. optB88-vdW is close kin to rev-vdW-DF2, so their agreement shows little. RPBE has no dispersion, so it binds large fragments too weakly, to the slab and to each other. A star marks what is adsorbed. Energies are electronic, with no zero-point energy unless they say so. PET-MAD ran with D3 dispersion. The slab is Rh64, with its lowest 32 atoms held, in a cell of 1.01 nm² by 22.5 Å, with a dipole correction. Its k-mesh is 2×2 shifted for structures and 3×3 shifted for energies, which are extrapolated from a Gaussian smearing of 0.2 eV. Each energy had a search for lower electronic states. rev-vdW-DF2's also tested for a magnet, and the other methods have spin only where it found one. In a bond or a structure the slab's atoms are marked (s) and the layer's (l), and z is from the slab's highest atom under the layer alone. Atoms count as bonded within 1.22 times the sum of their covalent radii plus 0.1 Å, and hollows of different stacking aren't told apart. Wavenumbers are with the slab held still, so by the reduced mass the stretch of a bond to one of its atoms is too low, by up to about half where that atom is much the lighter. The layer is held still too, so the stretch of a heavy atom's bond to one of its light atoms can be several times too low. The layer's copies are spectators, and whatever the equation names is added to them. Every structure has that same count, which stay whole on the slab but are arranged anew, and its energy is taken against the layer alone, as its own search arranged it, which needn't be the lowest way. What is added can squeeze the spectators into the rest of a small cell, which can cost more than on a wide face at this coverage. Only a metal atom that is added, bare or in a complex, may bond to spectators, and not if one of its ligands is their like. Any other bond to one counts as another species, and so as another step. Whether such a layer would form, or last at a process's temperature, isn't tested here.", "the_layer_alone_in_rev-vdW-DF2": {"copies_by_their_bonds": {"C to 3 Rh": 6, "C to 2 Rh": 2, "C to 1 Rh": 2}}, "known_errors": ["Against 9 binding energies of H, O and small molecules on Ru, Rh and Ir, derived from measurements, the mean absolute error was 0.33 eV (29% of the mean size) in rev-vdW-DF2, 0.49 (43%) in r²SCAN+rVV10, 0.33 (29%) in optB88-vdW and 0.29 (25%) in RPBE. In rev-vdW-DF2, all of them were too strong. RPBE's error is mostly that of NH₃ and two alkanes, which it binds too weakly or not at all. In rev-vdW-DF2, 7 differences between them of over 0.2 eV (0.61 on average) were 25% off, and 100% had the right sign. So rev-vdW-DF2 missed our pass mark (0.2 eV and 25%, with differences under 50% off and 85% right in sign). Trends between faces are barely tested. No measured case had a halogen, a precursor or a large ligand, or was on Mo or a compound.", "That check is of clean faces. Among spectators only two values were checked, water's binding among O on Ru and CO's barrier to burning among O on Rh (with 0.44 of a layer, against the measured 0.5), and the mean absolute error was 0.18 eV (20% of the mean size) in rev-vdW-DF2, 0.33 (37%) in r²SCAN+rVV10, 0.18 (21%) in optB88-vdW and 0.27 (30%) in RPBE. These are too few for a pass.", "A lower arrangement may exist. A fragment that is no step's reactant has seldom had such a start.", "Of 161 random states and tops on covered faces, a search twice as long from another seed found one lower by over 0.1 eV for 29 (18%), by 1.12 eV at most, and only a higher one for 25. It found one for 1 of the 2 that had none.", "In 14 random cases with no spin in the narrower cells, VASP's r²SCAN+rVV10 gave the saddles' heights over their two ends within 0.008 eV of this program's on average (1.0% of their mean size), and 0.04 eV at worst."], "search": "The learned potential PET-MAD relaxed 72 starts, and then 32 changes to the lowest. Another learned potential relaxed the lowest again. DFT relaxed 5 of the proposed structures.", "reaction": "NO(g) → NO*", "its_energy_eV": {"covered": {"rev-vdW-DF2": -2.09, "r²SCAN+rVV10": -2.22, "optB88-vdW": -2.09, "RPBE": -1.15, "range": "1.07 eV, 57% of their mean size (0.13 eV without RPBE)", "signs": "agree"}, "clean": {"rev-vdW-DF2": -2.68, "r²SCAN+rVV10": -2.76, "optB88-vdW": -2.6, "RPBE": -2.01}}, "rise_from_the_clean_face_eV": {"rev-vdW-DF2": 0.59, "r²SCAN+rVV10": 0.55, "optB88-vdW": 0.52, "RPBE": 0.86, "range": "0.34 eV, 54% of their mean size (0.07 eV without RPBE)", "signs": "agree"}, "in_rev-vdW-DF2": {"bonded": "N to 3 Rh", "bonded_on_the_clean_face": "N to 3 Rh", "bonds_to_the_slab_Å": {"N1–Rh(s)": [2.06, 2.06, 2.07]}, "own_bonds_Å": {"N1–O2": 1.2}, "bader_charge_e": -0.38, "bader_charges_e": {"N1": -0.05, "O2": -0.34}, "work_function_eV": {"the_layer_alone": 7.07, "with_it": 6.98}, "wavenumbers_cm-1": "174 177 322 414 417 1542", "to_the_nearest_spectators_Å": ["N1–C(l) 3.14", "N1–C(l) 3.14", "N1–C(l) 3.14"], "structure_Å": "N1 0.00 0.00 1.24; O2 -0.01 0.01 2.44; Rh(s) -1.33 -0.78 -0.12; Rh(s) 1.36 -0.79 -0.10; Rh(s) 0.01 1.55 -0.12; C(l) -0.01 -3.09 1.78; C(l) 2.67 1.56 1.78; C(l) -2.68 1.55 1.76"}, "run_times": ["a search for a fragment's layers with the learned potential PET-MAD (104 atoms): 1,546 s on 16 vCPUs (AMD EPYC).", "anneals by molecular dynamics, and relaxations with a learned potential, and not DFT (84 atoms): 80 s on one shared H100.", "relaxations with a learned potential, and not DFT, 2 runs (84 to 86 atoms): 2 to 3 s each on one shared H100.", "rev-vdW-DF2 relaxation of a slab in our DFT code, 9 runs (84 to 86 atoms): 51 to 212 s each on 16 vCPUs (AMD EPYC, Intel Xeon).", "rev-vdW-DF2 single point on a slab in our DFT code, with a search for lower electronic states, 4 runs (84 to 86 atoms): 41 to 336 s each on 16 vCPUs (AMD EPYC, Intel Xeon).", "a search for a fragment's poses with the learned potential PET-MAD (66 atoms): 104 s on 16 vCPUs (AMD EPYC).", "a search for a fragment's poses among spectators with the learned potential PET-MAD (86 atoms): 343 s on 16 vCPUs (Intel Xeon).", "r²SCAN+rVV10 single point on a slab in our DFT code, with a search for lower electronic states, 2 runs (84 to 86 atoms): 127 to 189 s each on 16 vCPUs (AMD EPYC, Intel Xeon).", "optB88-vdW single point on a slab in our DFT code, with a search for lower electronic states, 2 runs (84 to 86 atoms): 64 to 84 s each on 16 vCPUs (AMD EPYC, Intel Xeon).", "RPBE single point on a slab in our DFT code, with a search for lower electronic states, 2 runs (84 to 86 atoms): 44 to 76 s each on 16 vCPUs (AMD EPYC, Intel Xeon).", "rev-vdW-DF2 force constants of an adsorbate by finite differences in our DFT code (86 atoms): 210 s on 16 vCPUs (Intel Xeon)."]}